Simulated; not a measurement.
{"material": "Pd(111) on IrO₂(110) (rutile structure)", "family": "metal films on metallic oxides", "design": {"metal": "Pd(111)", "substrate": "IrO2(110)"}, "interface": "Pd(111) on IrO₂(110) (rutile structure)", "metal_structure": "fcc", "model": "A clean film on a clean face, at 0 K. It is strained to a common cell with at least six of its atoms to a layer, and never to a smaller one or a multiple of that, even where the two lattices match, so it usually meets the face at many different sites. The work of adhesion is the work to part them, or twice the metal's surface energy if that is less. The contact angle follows from it by the Young–Dupré equation.", "method": "r²SCAN+rVV10 with PAW at 450 eV, in the DFT code. The learned potential PET-MAD searched for the face's reconstruction and the film's placing, and DFT relaxed the lowest that it found, with the ceramic's lower half held and the film's outer layers rigid. There is no dipole correction. Each material's crystal and surface energy, and an insulator's band edges, were calculated once beforehand, and aren't among this design's timed runs.", "check_against_measurements": {"summary": "No measurement of wetting was found for these crystals, so the values are unchecked. On insulating oxides and halides, the same method's changes were 0.73 J/m² off, against 0.84 for predicting none.", "properties": {}}, "known_limit": "There is no Hubbard U, and no spin unless the metal is a magnet, so the oxide's metal ions at the cut face may be poorly described.", "work_of_adhesion_J_per_m2": 2.24, "work_to_part_J_per_m2": 2.24, "work_to_part_before_sides_relax_J_per_m2": 2.62, "work_to_part_by_PET_MAD_J_per_m2": 1.68, "contact_angle_degrees": 79, "metal_surface_energy_J_per_m2": 1.89, "ceramic_surface_energy_mean_of_both_faces_J_per_m2": 2.08, "first_layer_above_highest_ceramic_atom_angstrom": 1.62, "first_layer_to_nearest_ceramic_atom": {"Pd–O": {"least_angstrom": 2.02, "mean_angstrom": 2.44}, "Pd–Ir": {"least_angstrom": 2.6, "mean_angstrom": 3.01}}, "in_the_top_angstrom_of_a_cell_of_the_bare_face": "1 O", "area_angstrom2": 79.9, "film_principal_strains": [0.0553, -0.0375], "angle_as_laid_between_film_shortest_in_plane_bond_and_face_shortest_repeat_degrees": 21.8, "k_mesh": [4, 2, 1], "crystals": ["IrO₂ is indexed in P42/mnm, with a = 4.473 Å, c = 3.159 Å, as DFT relaxed it. It started from the Crystallography Open Database's entry 2101854, which PET-MAD relaxed first."], "structure_relaxed_by_PET_MAD": {"cell_angstrom": [[-6.326, 3.159, 0.0], [-6.326, -9.477, 0.0], [0.0, 0.0, 28.122]], "elements": ["O", "O", "O", "O", "O", "O", "O", "O", "O", "O", "O", "O", "Ir", "Ir", "Ir", "Ir", "Ir", "Ir", "Ir", "Ir", "O", "O", "O", "O", "O", "O", "O", "O", "O", "O", "O", "O", "O", "O", "O", "O", "Ir", "Ir", "Ir", "Ir", "Ir", "Ir", "Ir", "Ir", "O", "O", "O", "O", "O", "O", "O", "O", "O", "O", "O", "O", "O", "O", "O", "O", "Ir", "Ir", "Ir", "Ir", "Ir", "Ir", "Ir", "Ir", "O", "O", "O", "O", "Pd", "Pd", "Pd", "Pd", "Pd", "Pd", "Pd", "Pd", "Pd", "Pd", "Pd", "Pd", "Pd", "Pd", "Pd", "Pd", "Pd", "Pd", "Pd", "Pd", "Pd", "Pd", "Pd", "Pd", "Pd", "Pd", "Pd", "Pd", "Pd", "Pd", "Pd", "Pd", "Pd", "Pd", "Pd", "Pd", "Pd", "Pd", "Pd", "Pd", "Pd", "Pd", "Pd", "Pd", "Pd", "Pd", "Pd", "Pd"], "positions_angstrom": [[-9.486, -6.317, 5.5], [-9.486, -3.158, 5.5], [-3.16, 0.001, 5.5], [-3.16, -3.158, 5.5], [-11.436, -4.738, 6.649], [-5.11, -4.738, 6.649], [-5.11, 1.58, 6.649], [-5.11, -1.579, 6.649], [-7.527, -4.738, 6.635], [-7.527, -1.579, 6.635], [-7.527, -7.897, 6.635], [-1.201, -1.579, 6.635], [-6.318, -6.318, 6.73], [-6.318, -3.158, 6.73], [-12.644, -6.318, 6.73], [-6.318, 0.001, 6.73], [-9.482, -4.738, 6.664], [-9.482, -1.579, 6.664], [-9.482, -7.897, 6.664], [-3.156, -1.579, 6.664], [-9.482, -6.318, 7.898], [-9.482, -3.159, 7.898], [-3.156, 0.0, 7.898], [-3.156, -3.159, 7.898], [-6.364, -6.318, 8.64], [-6.364, -3.159, 8.64], [-0.038, -0.0, 8.64], [-6.364, -0.0, 8.64], [-8.279, -4.739, 9.856], [-8.279, -1.58, 9.856], [-8.279, -7.898, 9.856], [-1.953, -1.58, 9.856], [-10.699, -4.739, 9.856], [-4.373, -4.739, 9.856], [-4.373, 1.58, 9.856], [-4.373, -1.58, 9.856], [-9.489, -6.318, 9.856], [-9.489, -3.159, 9.856], [-3.163, -0.0, 9.856], [-3.163, -3.159, 9.856], [-6.326, -4.739, 9.856], [-6.326, -1.58, 9.856], [-6.326, -7.898, 9.856], [-6.326, 1.58, 9.856], [-6.319, -6.318, 11.105], [-6.327, -3.15, 11.094], [-12.635, -6.327, 11.096], [-6.318, 0.001, 11.126], [-9.481, -6.322, 11.782], [-9.499, -3.16, 11.782], [-3.187, -0.008, 11.806], [-3.144, -3.15, 11.807], [-11.444, -4.747, 13.079], [-5.108, -4.742, 13.068], [-5.123, 1.607, 13.196], [-5.12, -1.59, 13.162], [-7.533, -4.733, 13.075], [-7.532, -1.606, 13.172], [-7.544, -7.891, 13.062], [-1.211, -1.567, 13.158], [-6.325, -6.316, 13.129], [-6.315, -3.174, 13.122], [-0.015, 0.018, 13.124], [-6.328, 0.001, 13.179], [-9.488, -4.742, 12.978], [-3.158, -4.749, 13.003], [-3.167, 1.59, 13.006], [-3.166, -1.578, 13.048], [-9.389, -6.289, 14.223], [-9.586, -3.201, 14.208], [-3.211, 0.051, 14.218], [-3.12, -3.208, 14.22], [-11.842, -8.341, 15.763], [-15.476, -5.497, 16.075], [-12.874, -5.745, 15.639], [-13.435, -10.56, 15.772], [-17.16, -7.761, 16.01], [-14.446, -8.045, 15.998], [-15.021, -12.921, 16.024], [-18.771, -9.971, 15.646], [-16.151, -10.324, 16.072], [-16.64, -15.414, 16.028], [-20.281, -12.468, 15.712], [-17.72, -12.701, 15.691], [-13.078, -7.144, 18.106], [-10.465, -7.497, 18.178], [-14.138, -4.534, 18.104], [-14.692, -9.58, 18.2], [-12.08, -9.796, 18.124], [-15.745, -6.981, 18.239], [-16.322, -11.93, 18.165], [-13.65, -12.182, 18.116], [-17.382, -9.313, 18.2], [-17.85, -14.29, 18.074], [-15.202, -14.567, 18.169], [-18.927, -11.67, 17.986], [-14.348, -6.135, 20.375], [-11.712, -6.398, 20.375], [-9.076, -6.661, 20.375], [-15.929, -8.504, 20.375], [-13.293, -8.767, 20.375], [-10.657, -9.031, 20.375], [-17.51, -10.874, 20.375], [-14.875, -11.137, 20.375], [-12.239, -11.4, 20.375], [-19.092, -13.243, 20.375], [-16.456, -13.506, 20.375], [-13.82, -13.769, 20.375], [-11.887, -8.065, 22.622], [-15.578, -5.17, 22.622], [-12.942, -5.433, 22.622], [-13.469, -10.435, 22.622], [-17.159, -7.539, 22.622], [-14.523, -7.802, 22.622], [-15.05, -12.804, 22.622], [-18.74, -9.908, 22.622], [-16.105, -10.171, 22.622], [-16.632, -15.173, 22.622], [-20.322, -12.278, 22.622], [-17.686, -12.541, 22.622]]}, "structure_relaxed_by_DFT": {"cell_angstrom": [[-6.326, 3.159, 0.0], [-6.326, -9.477, 0.0], [0.0, 0.0, 28.122]], "elements": ["O", "O", "O", "O", "O", "O", "O", "O", "O", "O", "O", "O", "Ir", "Ir", "Ir", "Ir", "Ir", "Ir", "Ir", "Ir", "O", "O", "O", "O", "O", "O", "O", "O", "O", "O", "O", "O", "O", "O", "O", "O", "Ir", "Ir", "Ir", "Ir", "Ir", "Ir", "Ir", "Ir", "O", "O", "O", "O", "O", "O", "O", "O", "O", "O", "O", "O", "O", "O", "O", "O", "Ir", "Ir", "Ir", "Ir", "Ir", "Ir", "Ir", "Ir", "O", "O", "O", "O", "Pd", "Pd", "Pd", "Pd", "Pd", "Pd", "Pd", "Pd", "Pd", "Pd", "Pd", "Pd", "Pd", "Pd", "Pd", "Pd", "Pd", "Pd", "Pd", "Pd", "Pd", "Pd", "Pd", "Pd", "Pd", "Pd", "Pd", "Pd", "Pd", "Pd", "Pd", "Pd", "Pd", "Pd", "Pd", "Pd", "Pd", "Pd", "Pd", "Pd", "Pd", "Pd", "Pd", "Pd", "Pd", "Pd", "Pd", "Pd"], "positions_angstrom": [[-9.486, -6.317, 5.5], [-9.486, -3.158, 5.5], [-3.16, 0.001, 5.5], [-3.16, -3.158, 5.5], [-11.436, -4.738, 6.649], [-5.11, -4.738, 6.649], [-5.11, 1.58, 6.649], [-5.11, -1.579, 6.649], [-7.527, -4.738, 6.635], [-7.527, -1.579, 6.635], [-7.527, -7.897, 6.635], [-1.201, -1.579, 6.635], [-6.318, -6.318, 6.73], [-6.318, -3.158, 6.73], [-12.644, -6.318, 6.73], [-6.318, 0.001, 6.73], [-9.482, -4.738, 6.664], [-9.482, -1.579, 6.664], [-9.482, -7.897, 6.664], [-3.156, -1.579, 6.664], [-9.482, -6.318, 7.898], [-9.482, -3.159, 7.898], [-3.156, 0.0, 7.898], [-3.156, -3.159, 7.898], [-6.364, -6.318, 8.64], [-6.364, -3.159, 8.64], [-0.038, -0.0, 8.64], [-6.364, -0.0, 8.64], [-8.279, -4.739, 9.856], [-8.279, -1.58, 9.856], [-8.279, -7.898, 9.856], [-1.953, -1.58, 9.856], [-10.699, -4.739, 9.856], [-4.373, -4.739, 9.856], [-4.373, 1.58, 9.856], [-4.373, -1.58, 9.856], [-9.489, -6.318, 9.856], [-9.489, -3.159, 9.856], [-3.163, 0.0, 9.856], [-3.163, -3.159, 9.856], [-6.326, -4.739, 9.856], [-6.326, -1.58, 9.856], [-6.326, -7.898, 9.856], [-6.326, 1.58, 9.856], [-6.323, -6.319, 11.088], [-6.329, -3.153, 11.075], [-12.636, -6.326, 11.078], [-6.315, 0.0, 11.11], [-9.482, -6.323, 11.782], [-9.502, -3.164, 11.78], [-3.191, -0.008, 11.799], [-3.144, -3.152, 11.8], [-11.446, -4.747, 13.03], [-5.11, -4.743, 13.016], [-5.124, 1.599, 13.147], [-5.12, -1.593, 13.127], [-7.543, -4.736, 13.031], [-7.544, -1.604, 13.133], [-7.555, -7.895, 13.024], [-1.222, -1.569, 13.136], [-6.33, -6.32, 13.103], [-6.322, -3.175, 13.104], [-0.018, 0.013, 13.11], [-6.334, -0.002, 13.156], [-9.494, -4.744, 12.961], [-3.166, -4.751, 12.974], [-3.175, 1.587, 12.978], [-3.171, -1.581, 13.017], [-9.387, -6.296, 14.206], [-9.608, -3.2, 14.188], [-3.244, 0.042, 14.186], [-3.111, -3.199, 14.186], [-11.839, -8.35, 15.736], [-15.48, -5.492, 16.006], [-12.893, -5.722, 15.645], [-13.431, -10.578, 15.725], [-17.154, -7.796, 15.941], [-14.45, -8.047, 15.928], [-14.988, -12.932, 15.969], [-18.751, -10.005, 15.645], [-16.139, -10.367, 16.004], [-16.676, -15.386, 15.966], [-20.299, -12.472, 15.661], [-17.702, -12.697, 15.633], [-13.083, -7.168, 18.054], [-10.47, -7.505, 18.098], [-14.141, -4.556, 18.038], [-14.687, -9.58, 18.121], [-12.074, -9.814, 18.065], [-15.747, -6.989, 18.153], [-16.322, -11.937, 18.09], [-13.643, -12.188, 18.064], [-17.375, -9.321, 18.125], [-17.849, -14.304, 18.022], [-15.198, -14.58, 18.093], [-18.926, -11.692, 17.924], [-14.342, -6.12, 20.287], [-11.706, -6.384, 20.287], [-9.07, -6.647, 20.287], [-15.923, -8.49, 20.287], [-13.288, -8.753, 20.287], [-10.652, -9.016, 20.287], [-17.505, -10.859, 20.287], [-14.869, -11.122, 20.287], [-12.233, -11.386, 20.287], [-19.086, -13.228, 20.287], [-16.451, -13.492, 20.287], [-13.815, -13.755, 20.287], [-11.882, -8.051, 22.534], [-15.572, -5.155, 22.534], [-12.936, -5.418, 22.534], [-13.463, -10.42, 22.534], [-17.153, -7.524, 22.534], [-14.518, -7.788, 22.534], [-15.045, -12.79, 22.534], [-18.735, -9.894, 22.534], [-16.099, -10.157, 22.534], [-16.626, -15.159, 22.534], [-20.316, -12.263, 22.534], [-17.681, -12.526, 22.534]]}, "run_times": ["search of a film's placings with PET-MAD (120 atoms): 64 s on 16 vCPUs (AMD EPYC).", "r²SCAN+rVV10 relaxation of a slab, 5 runs (48 to 120 atoms): 31 to 287 s each on 16 vCPUs (AMD EPYC, Intel Xeon)."]}